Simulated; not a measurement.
{"material": "amorphous Ge₂₉Si₂₄Sb₁₆Te₃₁", "nominal_atomic_percent": {"Ge": 29.0, "Sb": 16.0, "Si": 24.0, "Te": 31.0}, "how_its_cells_were_made": "A learned potential (a NEP) cooled 6 melts of about 100 atoms (starting temperature 1200 K) at 0.7 K/ps, under 0.3 GPa, and another, PET-MAD, annealed them. VASP, in r²SCAN+rVV10 without spin, then relaxed each glass's atoms and volume at 0 K. The melts were cooled under a load, which was chosen to bring six trial glasses near their measured densities. So fast a quench leaves more disorder than a real glass has, and the composition may really crystallise or unmix.", "cell": "Number 6 of 6. One cell's values scatter about the glass's.", "atoms_in_the_cell": {"Ge": 29, "Sb": 16, "Si": 24, "Te": 31}, "structure": {"method": "A learned potential's quench, last relaxed in r²SCAN+rVV10 by our DFT code.", "cubic_cell_side_angstrom": 14.122, "positions_angstrom": {"Ge": [[10.83, 13.08, 7.39], [14.06, 13.66, 9.33], [1.13, 13.52, 7.08], [1.86, 2.75, 7.96], [11.25, 8.68, 3.45], [4.41, 10.56, 5.67], [8.75, 11.77, 4.46], [9.32, 9.15, 11.86], [1.11, 1.91, 12.14], [2.61, 4.98, 8.42], [5.53, 5.97, 6.26], [10.4, 12.64, 13.07], [12.01, 10.8, 10.38], [2.95, 0.87, 1.77], [4.55, 11.55, 0.13], [8.55, 12.48, 6.83], [6.83, 7.15, 7.93], [11.99, 4.93, 0.36], [5.01, 3.08, 4.08], [0.34, 1.94, 9.79], [3.74, 5.02, 2.91], [1.88, 3.91, 13.46], [2.39, 7.87, 1.32], [8.38, 12.73, 2.12], [1.91, 12.16, 3.01], [2.79, 13.28, 14.09], [12.85, 0.51, 3.58], [6.47, 13.89, 6.94], [13.4, 0.74, 13.44]], "Sb": [[11.16, 8.7, 13.76], [5.77, 6.69, 3.76], [3.5, 0.88, 4.6], [1.28, 8.92, 13.1], [0.36, 4.48, 1.46], [5.31, 8.21, 9.87], [8.09, 13.92, 9.85], [2.65, 6.14, 12.15], [10.88, 6.99, 9.07], [0.32, 1.59, 1.67], [6.49, 12.18, 11.5], [3.4, 0.68, 7.76], [12.54, 4.42, 7.55], [8.41, 5.65, 9.69], [0.44, 11.77, 13.43], [1.8, 12.05, 10.39]], "Si": [[8.57, 10.44, 8.22], [10.47, 13.49, 1.17], [7.38, 3.09, 3.22], [8.29, 8.67, 6.74], [8.57, 3.5, 11.45], [10.18, 9.46, 9.66], [8.02, 5.37, 3.75], [10.11, 7.2, 6.61], [11.0, 11.09, 4.06], [14.03, 11.3, 1.89], [10.36, 1.73, 1.2], [13.85, 0.85, 5.73], [10.36, 14.12, 11.15], [8.07, 2.32, 1.09], [11.76, 13.02, 9.59], [10.92, 2.03, 3.46], [12.13, 12.54, 2.57], [3.29, 6.53, 6.74], [8.5, 11.19, 12.81], [11.77, 2.6, 13.64], [6.58, 10.48, 9.49], [10.61, 2.29, 11.62], [9.48, 5.16, 5.59], [12.1, 10.97, 12.77]], "Te": [[7.42, 7.41, 12.01], [3.23, 0.37, 11.79], [0.78, 3.16, 5.58], [3.7, 10.02, 12.22], [11.71, 1.44, 6.95], [3.17, 8.74, 7.9], [12.66, 6.66, 12.48], [1.63, 11.3, 5.62], [0.14, 9.8, 9.67], [8.0, 10.36, 1.02], [13.6, 8.81, 2.21], [12.46, 3.64, 10.38], [7.82, 4.4, 13.72], [5.47, 13.01, 4.47], [4.3, 4.63, 10.38], [12.16, 11.11, 6.33], [12.39, 7.69, 5.63], [8.74, 1.39, 4.59], [5.55, 3.41, 6.65], [4.96, 11.85, 8.08], [4.53, 6.76, 0.01], [9.1, 3.64, 7.59], [3.63, 10.16, 2.32], [6.68, 2.07, 10.65], [11.59, 4.38, 4.26], [6.69, 0.21, 0.77], [1.97, 6.5, 4.67], [0.37, 6.1, 9.13], [7.36, 9.52, 4.53], [4.07, 2.92, 0.46], [9.58, 6.84, 2.19]]}}, "density": {"method": "The volume that VASP's r²SCAN+rVV10 gave after the learned potential's quench.", "known_error": "It was about 4% under the measured density in 32 chalcogenide glasses and films.", "g_per_cm3": 5.12}, "thermal_conductivity": {"method": "Calculated by the harmonic theory of Allen and Feldman, in r²SCAN+rVV10 without spin, by our plane-wave PAW DFT code. That relaxed the cell's atoms again at its volume, to 0.003 eV/Å, and found its force constants by perturbation theory, at 300 eV and Γ. They were interpolated to 4×4×4 wavevectors. The long-ranged forces of the Born charges are left out in this cell, where the filled and empty levels at that k-point, which may be a defect's, lie within 0.5 eV, and the levels there are smeared by 0.05 eV. A mode's diffusivity sums its couplings to the others by the heat flux, and we gave that sum's delta function a Gaussian's standard deviation of 0.43 meV, which is four spacings of the lower half of the modes. The modes have Bose–Einstein statistics, and the structure is frozen at every temperature. Anharmonicity, the long free paths of sound waves, any electrons' heat and a film's interfaces are left out.", "known_error": "It usually reads low, and it failed its check on changes. For about 35 chalcogenide glasses and films at room temperature, it gave a median of about 0.75 of the measured value, and 0.6 to 1.15 for eight in ten. Most bulk selenides read about 0.7, as did Ge₂Sb₂Te₅, the best-measured film, while one laboratory's films and two Te-rich glasses mostly read high. It followed the changes among bulk Ge–Ga–Se glasses, but among like tellurides it did worse than assuming none. Other temperatures are unchecked, and many such glasses soften or crystallise below 600 K.", "at_300_k_w_per_m_k": 0.169, "along_x_y_and_z_at_300_k_w_per_m_k": [0.159, 0.175, 0.174], "by_temperature_w_per_m_k": {"100 K": 0.153, "150 K": 0.162, "200 K": 0.166, "250 K": 0.168, "300 K": 0.169, "400 K": 0.17, "500 K": 0.171, "600 K": 0.171}}, "run_times": ["r²SCAN+rVV10 relaxation, perturbation theory and Allen–Feldman sums in our DFT code (100 atoms): 770 s on 16 vCPUs (AMD EPYC)."]}